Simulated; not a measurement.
{"material": "amorphous Ge₃₀As₂₁Se₄₉", "nominal_atomic_percent": {"As": 21.0, "Ge": 30.0, "Se": 49.0}, "how_its_cells_were_made": "A learned potential (a NEP) cooled 6 melts of about 100 atoms (starting temperature 1200 K) at 0.7 K/ps, under 0.3 GPa, and another, PET-MAD, annealed them. VASP, in r²SCAN+rVV10 without spin, then relaxed each glass's atoms and volume at 0 K. The melts were cooled under a load, which was chosen to bring six trial glasses near their measured densities. So fast a quench leaves more disorder than a real glass has, and the composition may really crystallise or unmix.", "cell": "Number 5 of 6. One cell's values scatter about the glass's.", "atoms_in_the_cell": {"As": 20, "Ge": 29, "Se": 47}, "structure": {"method": "A learned potential's quench, last relaxed in r²SCAN+rVV10 by our DFT code.", "cubic_cell_side_angstrom": 13.972, "positions_angstrom": {"As": [[11.14, 2.07, 2.78], [2.27, 12.06, 5.17], [2.42, 0.14, 0.6], [4.63, 11.77, 5.8], [2.0, 0.2, 3.86], [10.3, 10.49, 9.66], [10.72, 13.89, 1.67], [9.21, 12.71, 9.87], [9.74, 0.73, 13.53], [11.43, 6.91, 5.28], [2.31, 9.73, 1.97], [7.63, 0.01, 6.04], [11.49, 6.09, 2.92], [8.88, 9.43, 11.4], [9.04, 6.19, 2.31], [7.14, 1.37, 3.08], [7.55, 11.53, 11.31], [8.9, 3.09, 2.79], [3.62, 8.11, 0.5], [13.74, 6.07, 5.76]], "Ge": [[10.47, 2.99, 10.39], [1.0, 5.18, 11.18], [0.1, 7.85, 7.47], [2.0, 1.85, 11.0], [7.45, 12.66, 8.11], [12.96, 10.4, 0.39], [7.95, 12.94, 13.33], [8.24, 6.34, 4.63], [10.92, 9.01, 7.49], [1.62, 2.44, 5.07], [12.67, 0.54, 5.8], [12.22, 2.77, 12.39], [5.65, 10.34, 3.81], [13.76, 11.74, 7.93], [2.84, 4.07, 8.32], [12.27, 10.07, 11.18], [0.07, 13.42, 12.28], [8.56, 13.35, 2.72], [4.6, 6.64, 3.77], [6.19, 8.08, 6.84], [11.38, 8.31, 1.9], [5.84, 1.56, 0.92], [8.73, 2.87, 0.41], [7.2, 7.98, 10.02], [8.48, 3.85, 8.28], [4.47, 11.28, 8.45], [2.24, 5.82, 3.14], [8.39, 4.95, 11.62], [3.36, 7.5, 9.81]], "Se": [[3.27, 1.86, 9.01], [6.52, 3.67, 0.1], [10.4, 2.28, 8.13], [8.09, 8.56, 5.38], [5.57, 7.42, 1.75], [2.77, 13.82, 12.02], [2.51, 3.74, 12.3], [7.99, 2.72, 10.78], [5.83, 0.03, 13.11], [0.21, 0.96, 0.44], [5.52, 13.41, 9.22], [2.33, 8.58, 7.93], [0.72, 7.46, 4.05], [4.17, 8.64, 5.03], [11.64, 11.79, 12.97], [12.85, 5.14, 12.09], [4.5, 5.48, 9.24], [12.34, 7.62, 9.05], [3.58, 2.18, 1.25], [1.71, 7.4, 11.52], [6.73, 6.48, 12.03], [5.31, 0.02, 5.35], [13.65, 1.46, 10.55], [13.89, 2.34, 6.71], [13.65, 13.7, 3.79], [6.82, 10.3, 8.03], [3.99, 11.37, 2.19], [12.36, 10.34, 2.69], [7.76, 11.62, 1.3], [0.67, 4.84, 8.83], [12.45, 8.16, 13.76], [9.03, 8.55, 1.78], [1.31, 10.8, 13.94], [3.32, 3.86, 5.99], [13.21, 9.92, 6.4], [10.61, 1.4, 5.01], [0.98, 3.76, 3.15], [11.84, 13.08, 7.54], [4.96, 9.0, 10.69], [8.56, 12.15, 4.8], [9.88, 5.15, 5.96], [1.73, 12.94, 7.34], [9.87, 5.44, 9.8], [10.0, 4.63, 13.4], [2.18, 6.21, 0.8], [6.14, 5.24, 5.02], [0.26, 11.29, 10.15]]}}, "density": {"method": "The volume that VASP's r²SCAN+rVV10 gave after the learned potential's quench.", "known_error": "It was about 4% under the measured density in 32 chalcogenide glasses and films.", "g_per_cm3": 4.45}, "thermal_conductivity": {"method": "Calculated by the harmonic theory of Allen and Feldman, in r²SCAN+rVV10 without spin, by our plane-wave PAW DFT code. That relaxed the cell's atoms again at its volume, to 0.003 eV/Å, and found its force constants by perturbation theory, at 300 eV and Γ. They were interpolated to 4×4×4 wavevectors, with the long-ranged forces of the Born charges. A mode's diffusivity sums its couplings to the others by the heat flux, and we gave that sum's delta function a Gaussian's standard deviation of 0.44 meV, which is four spacings of the lower half of the modes. The modes have Bose–Einstein statistics, and the structure is frozen at every temperature. Anharmonicity, the long free paths of sound waves, any electrons' heat and a film's interfaces are left out.", "known_error": "It usually reads low, and it failed its check on changes. For about 35 chalcogenide glasses and films at room temperature, it gave a median of about 0.75 of the measured value, and 0.6 to 1.15 for eight in ten. Most bulk selenides read about 0.7, as did Ge₂Sb₂Te₅, the best-measured film, while one laboratory's films and two Te-rich glasses mostly read high. It followed the changes among bulk Ge–Ga–Se glasses, but among like tellurides it did worse than assuming none. Other temperatures are unchecked, and many such glasses soften or crystallise below 600 K.", "at_300_k_w_per_m_k": 0.159, "along_x_y_and_z_at_300_k_w_per_m_k": [0.175, 0.143, 0.158], "by_temperature_w_per_m_k": {"100 K": 0.142, "150 K": 0.151, "200 K": 0.155, "250 K": 0.157, "300 K": 0.159, "400 K": 0.16, "500 K": 0.16, "600 K": 0.161}}, "dielectric_response": {"method": "Perturbation theory in r²SCAN+rVV10 by our DFT code, on one shifted k-point, with the ions' part from the harmonic modes at Γ. One soft mode can dominate that part in a cell.", "known_error": "These weren't checked against measurements, and defect levels in a quenched cell's gap can inflate them. In 99 chalcogenide cells the electronic constant was a median 6% above that of a method in VASP, and the static one 9%. In this cell, the program warned that the k-points may be too few for this response.", "electronic_dielectric_constant": 8.47, "static_dielectric_constant": 12.8, "mean_born_charges_e": {"As": 0.32, "Ge": 2.23, "Se": -1.52}}, "run_times": ["r²SCAN+rVV10 relaxation, perturbation theory with a field and Allen–Feldman sums in our DFT code (96 atoms): 896 s on 16 vCPUs (AMD EPYC)."]}